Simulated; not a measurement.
{"formula": "Li6VO5Cl", "space_group": "F-43m", "property": "relaxed structure and formation energy", "method": {"name": "r²SCAN", "program": "dft", "known_error": "On oxides and halides in our tests, it missed measured formation enthalpies by 0.07 eV per atom and volumes by 1% on average. Its competing phases and elements may have used any of our builds. Put on one zero, their energies agreed within 0.13 meV per atom in nine of ten, but about one magnetic run in fifty ended in another state."}, "notes": ["A learned potential took the relaxation's first steps, and DFT finished it. No distortion of lower symmetry was looked for, except any that an order of spins or orbitals brings, so the crystal may be unstable against one.", "The hull is built from a list of measured and predicted phases of these elements, in the same method. Most of those were relaxed by a learned potential and then loosely by DFT, which in a few left the potential's cell as it was.", "In our tests the cohesive energies of 22 transition metals missed by 0.4 eV per atom on average, and a compound carries its elements' errors in proportion.", "A label such as O1 counts that element's sites, in the structure's order.", "The formation energy is relative to bcc Li, bcc V, O₂ molecules and Cl₂ molecules.", "Our list of phases has no other structure of this formula, so none was compared.", "In a chromate or an alkali metal's vanadate, the gap in r²SCAN can be too wide, as four were by 15 to 23% in our tests."], "structure": {"cell": {"a": 8.39}, "sites": [["Li", "24f", 0.2337, 0, 0], ["V", "4c", 0.25, 0.25, 0.25], ["O", "4a", 0, 0, 0], ["O", "16e", 0.3673, 0.3673, 0.3673], ["Cl", "4d", 0.75, 0.75, 0.75]], "relaxed_in": "r²SCAN", "before_relaxation": {"source": "a calculated one from the Open Quantum Materials Database", "space_group": "F-43m", "cell": {"a": 8.345}, "sites": [["Li", "24f", 0.2332, 0, 0], ["V", "4c", 0.25, 0.25, 0.25], ["O", "4a", 0, 0, 0], ["O", "16e", 0.3693, 0.3693, 0.3693], ["Cl", "4d", 0.75, 0.75, 0.75]]}}, "values": {"formation_energy_eV_per_atom": -2.322, "energy_above_hull_meV_per_atom": 26, "cohesive_energy_eV_per_atom": 4.6, "band_gap_eV": 3.76, "gap_is_direct": false, "least_direct_gap_eV": 3.78, "density_g_per_cm3": 2.34, "volume_Å3_per_atom": 11.36, "magnetic_order": "none", "dimensions_of_bonding": 3, "is_polar": false, "nearest_neighbours_Å": {"V–O": 1.7, "Li–O": 1.93, "Li–Cl": 2.97}, "neighbours": {"Li": "3 O (2 at 1.93 and 1 at 1.96 Å), 4 Li at 2.77 Å, 2 V at 2.97 Å and 2 Cl at 2.97 Å [distorted LiO₃Cl₂ trigonal bipyramid]", "V": "4 O at 1.70 Å [VO₄ tetrahedron]", "O1": "6 Li at 1.96 Å", "O2": "1 V at 1.70 Å and 3 Li at 1.93 Å", "Cl": "12 Li at 2.97 Å"}, "lowest_mixture_of_other_formulas": [{"formula": "Li3VO4", "space_group": "Pmn2_1", "share_of_atoms": 0.615, "formation_energy_eV_per_atom": -2.554, "structure_is_from": "the Materials Project"}, {"formula": "Li2O", "space_group": "Fm-3m", "share_of_atoms": 0.231, "formation_energy_eV_per_atom": -1.982, "structure_is_from": "the Materials Project"}, {"formula": "LiCl", "space_group": "Fm-3m", "share_of_atoms": 0.154, "formation_energy_eV_per_atom": -2.071, "structure_is_from": "the Materials Project"}], "energy_above_that_mixture_meV_per_atom": 26}, "notes_on_the_results": {"notes": ["Through its 3 O and 2 Cl, Li shares edges with 8 Li, and corners with 15 Li (Li–O/Cl–Li 90 to 180°) and 2 V. Through its 4 O, V shares corners with 12 Li.", "No moments survive from a start with parallel spins.", "The band gap is indirect, from W to X. The least direct gap lies at X."]}, "run_times": {"relaxation_and_ground_state": ["The learned potential PET-OMat, first guess at the structure, which DFT may not use (13 atoms): 10 s on 4 vCPUs (AMD EPYC).", "r²SCAN single point (13 atoms, 4×4×4 k-mesh, spin-polarised): 11 s on 4 vCPUs (Intel Xeon).", "r²SCAN relaxation, 2 runs (13 atoms): 7 s (7×7×7 k-mesh, 2 steps) and 11 s (4×4×4 k-mesh, 6 steps) on 4 vCPUs.", "r²SCAN single point with band energies, 2 runs (13 atoms, 4×4×4 k-mesh): 8 s (bands at 26 k-points) and 11 s (bands at 34 k-points) on 4 vCPUs (Intel Xeon).", "Together these used 3.9 vCPU-minutes."]}}